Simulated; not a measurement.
{"formula": "CuSCN", "space_group": "R3m", "property": "Seebeck coefficient against doping and temperature", "of": {"carriers": "electrons"}, "method": {"name": "Boltzmann equation at a constant relaxation time, on HSE06's bands with spin–orbit coupling, as our own script fitted them to its levels and r²SCAN's", "program": "The DFT code and BoltzTraP2 26.3.1"}, "notes": ["BoltzTraP2 interpolated the bands from 294 k-points that symmetry leaves distinct, and misses further points near the edges by about 1 meV.", "Each mass is that of one parabolic band with as many electrons and the same conductivity or Seebeck coefficient.", "The values without an axis are for grains of all orientations side by side.", "While one sign of carrier conducts, the coefficient depends on how the relaxation time changes with energy, and not on its length. The second set of values has scattering in proportion to the density of states, which in doped crystals missed measurements by more, nearly always falling short, and sometimes had the wrong sign.", "Doping only moves the Fermi level in the static crystal's bands, which is crude at 10²¹ per cm³. Phonon drag and polarons are left out, and whether the crystal can be so doped or so heated isn't calculated.", "The remaining notes are on the crystal's structure and ground state.", "r²SCAN puts Cu's and Ag's filled d levels too high, so such a compound's gap is typically 0.6 to 1.1 eV too narrow, and can close."], "caution": "Some of these results are doubtful; see the notes after them.", "structure": {"cell": {"a": 3.788, "c": 16.377}, "sites": [["Cu", "3a", 0, 0, 0], ["C", "3a", 0, 0, 0.1862], ["N", "3a", 0, 0, 0.115], ["S", "3a", 0, 0, 0.2876]], "relaxed_in": "r²SCAN", "starting_structure": "a calculated one from the Materials Project"}, "values": {"net_doping_per_cm3": [1e+18, 1e+19, 1e+20, 1e+21], "seebeck_coefficient_microvolt_per_K": {"300 K": [-700, -502, -305, -122], "600 K": [-778, -579, -381, -189], "900 K": [-820, -621, -423, -227]}, "seebeck_coefficient_with_scattering_by_density_of_states_microvolt_per_K": {"300 K": [-669, -471, -276, -97], "600 K": [-745, -547, -350, -160], "900 K": [-792, -594, -396, -204]}, "seebeck_coefficient_by_axis_microvolt_per_K": {"a": {"300 K": [-696, -498, -301, -118], "600 K": [-773, -575, -377, -185], "900 K": [-818, -620, -422, -227]}, "c": {"300 K": [-707, -509, -312, -126], "600 K": [-783, -585, -387, -193], "900 K": [-822, -624, -425, -228]}}, "conductivity_over_relaxation_time_1e18_per_ohm_m_s": {"300 K": [0.017, 0.17, 1.8, 18], "600 K": [0.018, 0.18, 1.8, 18], "900 K": [0.017, 0.17, 1.7, 17]}, "conductivity_over_relaxation_time_by_axis_1e18_per_ohm_m_s": {"a": {"300 K": [0.016, 0.16, 1.6, 16], "600 K": [0.015, 0.15, 1.5, 15], "900 K": [0.015, 0.15, 1.5, 15]}, "c": {"300 K": [0.021, 0.21, 2.1, 23], "600 K": [0.023, 0.23, 2.3, 23], "900 K": [0.023, 0.23, 2.3, 23]}}, "fermi_level_above_the_conduction_band_bottom_eV": {"300 K": [-0.15, -0.09, -0.03, 0.06], "600 K": [-0.35, -0.23, -0.1, 0.04], "900 K": [-0.56, -0.38, -0.2, 0.0]}, "conductivity_mass_in_electron_masses": {"300 K": [1.6, 1.6, 1.6, 1.6], "600 K": [1.6, 1.6, 1.6, 1.6], "900 K": [1.6, 1.6, 1.6, 1.6]}, "seebeck_mass_in_electron_masses": {"300 K": [5.0, 5.0, 4.9, 4.6], "600 K": [4.5, 4.5, 4.5, 4.4], "900 K": [4.2, 4.2, 4.2, 4.0]}, "highest_power_factor_over_relaxation_time_1e10_W_per_m_K2_s": {"300 K": 27, "600 K": 63, "900 K": 90}, "doping_at_that_power_factor_per_cm3": {"300 K": 7e+20, "600 K": 1e+21, "900 K": 1e+21}, "seebeck_coefficient_at_that_power_factor_microvolt_per_K": {"300 K": -146, "600 K": -189, "900 K": -227}, "gap_of_these_bands_eV": 3.38}, "ground_state": {"method": "r²SCAN", "program": "dft", "energy_above_hull_meV_per_atom": 286, "magnetic_order": "none"}, "notes_on_the_results": {"notes": ["The bands are r²SCAN's, corrected by a fit to HSE06's own levels at 64 k-points. Near the edges the fit misses a point that is left out of it by about 4 meV, on average.", "The bands have a gap of 3.38 eV, against a gap of 2.36 eV in r²SCAN with spin–orbit coupling.", "Within 0.3 eV of their bottom, the conduction bands have minima at the zone-boundary point k = (0.5, 0, 0.5) (3 valleys) and at Γ (one valley, 0.23 eV higher). Here k is in the reciprocal axes of the conventional cell. Valleys with a barrier of under 15 meV between them count as one.", "The highest power factor is sought among the dopings of 10¹⁷ to 10²¹ per cm³ that give the coefficient the carriers' own sign, and leave the Fermi level within 0.5 eV of the gap. At 600 and 900 K it is still rising at one of those limits."], "on_the_method": {"known_error": "In our only tests with gaps over 1 eV in r²SCAN, on three oxides and TiCoSb, whose gaps reach 2.2 eV, it fell short of all 14 measured coefficients, typically by a third."}}, "run_times": {"this_property": ["r²SCAN+SOC single point with band energies, 5 runs (4 atoms, 196 k-points): from 5 s (bands at 5 k-points) to 17 s (bands at 72 k-points) on 4 vCPUs (AMD EPYC), summing to 50 s.", "r²SCAN+SOC single point with band energies (4 atoms, 196 k-points, bands at 233 k-points): 13 s on 16 vCPUs (AMD EPYC).", "Gaussian-process model of a hybrid's correction to the bands, 3 runs: 1 s each on 4 vCPUs (Intel Xeon), summing to 3 s.", "HSE06+SOC single point with band energies, 2 runs (4 atoms, 108 k-points, light settings): 46 s (bands at 28 k-points) and 48 s (bands at 20 k-points) on 16 vCPUs (AMD EPYC).", "BoltzTraP2, band interpolation and Boltzmann transport (4 atoms, 8 bands, 294 irreducible k-points): 10 s on 4 vCPUs (Intel Xeon).", "BoltzTraP2, band interpolation and search for valleys (4 atoms, 8 bands, 294 irreducible k-points): 6 s on 4 vCPUs (Intel Xeon).", "Together these used 33 vCPU-minutes."]}}